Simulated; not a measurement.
{"formula": "Ra2PaAmO6", "space_group": "Fm-3m", "property": "orbital make-up of the electronic states", "method": {"name": "r²SCAN, with Löwdin's projections of the states", "program": "our DFT code", "known_error": "In our tests on 61 crystals, our DFT code and VASP agreed within 0.05 eV on a centre and 1 point on a share nine times in ten, but another choice of orbitals often changes a share by 10 to 60% of itself, and typically moves a centre by 0.1 eV, or by 0.3 for an early metal's d and 0.7 for a metal's p."}, "notes": ["Our DFT code projects the states on free atoms' orbitals, made orthogonal by Löwdin's method, and our own script averages over energy, so counts and shares are approximate.", "A shell's centre is the mean energy of the middle 80% of its filled states, over all its element's atoms, and its marks are the means around their 10% and 90% points. Its count includes its share of the bonds, so a formally empty shell has one too.", "What a shell has below the lowest energy that is counted, as in the 2s bands of N, O and F, is left out, so its count can be short.", "Energies are from the valence-band top, and states are counted down to −12 eV. A shell may have gaps between its marks, so its centre is a mean and needn't be a level. Weight in a distant band can pull a mark far out, and the centre too.", "In reality the 5f states of Pa and Am are much changed by spin–orbit coupling and by correlation, which are left out, so their figures are only a rough guide.", "The shares of the highest filled and the lowest empty state are means over any states that are degenerate with them. Those within 0.3 eV can differ, since a flatter band nearby can outweigh that state.", "The rest of the states lies in shells that aren't named, such as most elements' outer s, or in no orbital, as between the atoms. Most metals' empty p shells aren't projected on, so their neighbours' counts and shares take in part of that weight.", "The empty d shell of Ra is projected on for the shares, and not for the counts.", "The d shells of Ra, Pa and Am are wide enough to take in part of the neighbours' states, so their weight in the filled states can be too high.", "The remaining notes are on the crystal's structure and ground state.", "Nearly all the compounds of Am and Ra from which the hull is built are copies of like elements' compounds, so a missing competing phase is likelier than usual.", "Few compounds of Pa have been made, so a missing competing phase is likelier than usual.", "A partly filled 5f shell has several states in r²SCAN, and a calculation can end in one that is up to 0.1 eV per atom above the lowest, with another gap and another ranking of the magnetic orders. In our tests against measurement, r²SCAN bound trivalent americium too weakly, by about 0.8 eV for each Am atom, and tetravalent by 0.4. So it can make americium divalent where it really isn't.", "The ground state's moments on americium are the spins alone, without the orbital moments that spin–orbit coupling brings. In trivalent americium, the usual kind, the orbital moment cancels the spin, so americium may really have no moment.", "r²SCAN puts the filled 5f levels of americium too high and the empty ones too low, so the real gap may be much wider than r²SCAN's, as it was by 1.5 to 2 eV in our tests of three dioxides.", "With spin–orbit coupling a gap in r²SCAN is usually too narrow, so it needn't be nearer the real one than the gap without.", "r²SCAN can choose the wrong magnetic order, or give one to a crystal that really has none."], "caution": "The crystal's structure or ground state is in some doubt; see the notes after the results.", "structure": {"cell": {"a": 8.995}, "sites": [["Ra", "8c", 0.25, 0.25, 0.25], ["Pa", "4a", 0, 0, 0], ["Am", "4b", 0.5, 0.5, 0.5], ["O", "24e", 0.242, 0, 0]], "relaxed_in": "r²SCAN", "starting_structure": "a guess, made by putting other elements into another crystal's structure, with its cell estimated from like compounds, by learned potentials and a fit to DFT's volumes"}, "values": {"filled_shells": {"Pa 6d": {"electrons_per_atom": 1.7, "centre_eV": -4.95, "lower_mark_eV": -5.5, "upper_mark_eV": -4.3}, "Pa 5f": {"electrons_per_atom": 1.6, "centre_eV": -3.77, "lower_mark_eV": -4.4, "upper_mark_eV": -2.1}, "Am 6d": {"electrons_per_atom": 1.2, "centre_eV": -4.56, "lower_mark_eV": -5.5, "upper_mark_eV": -3.5}, "Am 5f": {"electrons_per_atom": 6.3, "centre_eV": -0.7, "lower_mark_eV": -3.0, "upper_mark_eV": 0.0}, "O 2p": {"electrons_per_atom": 4.8, "centre_eV": -3.96, "lower_mark_eV": -5.2, "upper_mark_eV": -2.8}}, "shares_within_0.3_eV_of_the_valence_band_top_percent": {"Am 5f": 83, "O 2p": 10, "Pa 5f": 3, "Ra 6d": 1, "Pa 6d": 1, "the rest": 2}, "shares_within_0.3_eV_of_the_conduction_band_bottom_percent": {"Am 5f": 83, "O 2p": 8, "Pa 5f": 4, "Ra 6d": 2, "the rest": 2}, "shares_of_the_highest_filled_state_percent": {"Am 5f": 82, "O 2p": 12, "Pa 5f": 3, "the rest": 3}, "shares_of_the_lowest_empty_state_percent": {"Am 5f": 82, "Pa 5f": 7, "O 2p": 5, "Ra 6d": 4, "Pa 6d": 1, "the rest": 2}}, "ground_state": {"method": "r²SCAN", "program": "our DFT code", "energy_above_hull_meV_per_atom": 0, "magnetic_order": "antiferromagnetic", "kind_of_order_is_decided_in_this_method": false}, "notes_on_the_results": {"notes": ["The remaining notes are on the crystal's structure and ground state.", "The magnetic order is undecided, since the lowest states are too close to rank with confidence.", "The gap depends on the order: in r²SCAN and on the same k-points, another state, with a net moment of 6.0 μB per formula unit, has a gap that is 0.14 eV narrower.", "In its magnetic order, a distortion strains the crystal by up to 0.7% and shifts atoms by up to 0.05 Å, which is averaged out in the structure that is given."]}, "run_times": {"this_property": ["Our DFT code, r²SCAN single point with density of states, 2 runs (20 atoms, 6×6×6 k-mesh, 10×10×10 k-mesh for the density of states, spin-polarised): 39 to 97 s each on 16 vCPUs.", "Of these, the runs added for the analysis of the shells (methods run: r²SCAN) used 26 vCPU-minutes.", "Of these, the runs added for the analysis of the band edges (methods run: r²SCAN) used 10 vCPU-minutes.", "A calculation may also rest on runs that weren't added for it."]}}